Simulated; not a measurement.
{"formula": "SrAuZn2Ge", "space_group": "I4mm", "property": "Bader charges", "method": {"name": "r²SCAN, with Bader's analysis of the density", "program": "our DFT code", "known_error": "In our tests on over 100 crystals, our DFT code's and VASP's mean charges of an element differed by 0.01 e in the median, and by about 0.3 e at most, in perchlorates, where our DFT code's match a calculation with all the electrons."}, "notes": ["A Bader charge is not an oxidation state: in a salt it's usually smaller, and in an alloy it also counts how the atoms share the space.", "Our own script averages the atoms' charges, and gives any maximum of the density on a bond between two like atoms of a non-metal or metalloid to those atoms.", "Electrons between the atoms, as in an electride, count as an atom's unless the density has a maximum there.", "The values leave out spin–orbit coupling."], "values": {"mean_charges_e": {"Sr": 1.42, "Au": -1.11, "Zn": 0.22, "Ge": -0.74}, "mean_basin_volumes_Å3": {"Sr": 18.7, "Au": 27.7, "Zn": 16.1, "Ge": 23.8}}, "structure": {"cell": {"a": 4.302, "c": 11.071}, "sites": [["Sr", "2a", 0, 0, 0], ["Au", "2a", 0, 0, 0.381], ["Zn", "4b", 0, 0.5, 0.2439], ["Ge", "2a", 0, 0, 0.6169]], "relaxed_in": "r²SCAN", "starting_structure": "a calculated one from the Open Quantum Materials Database"}, "ground_state": {"method": "r²SCAN", "program": "our DFT code", "energy_above_hull_meV_per_atom": 0, "magnetic_order": "none"}, "run_times": {"this_property": ["Our DFT code, r²SCAN single point with Bader charges (5 atoms, 864 k-points): 20 s on 4 vCPUs (AMD EPYC)."]}}